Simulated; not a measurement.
{"material": "a (111) superlattice of rock-salt SrO and BaO, with 3 and 1 planes of cations in turn, stress-free", "wanted": "its permittivity, soft modes and gap, as a capacitor's dielectric", "series": ["a (hkl) superlattice of rock-salt SrO and BaO, with 3 and 1 planes of cations in turn, stress-free: the layers' plane changes", "a (111) superlattice of rock-salt SrO and BaO, stress-free: the number of planes of each changes"], "method": "Plane-wave PAW DFT in VASP 6.6.1 (a patched build, r10), at 0 K and without spin, in a neutral periodic cell, Sr₁₂Ba₄O₁₆. It has a cutoff of 600 eV, mostly the GW potentials, a correction for Pulay stress, and 16 k-points, moved a quarter of a step off Γ. The learned potential PET-MAD searched for distortions from 34 shaken starts, and PBEsol relaxed its lowest minimum. Each functional relaxed the atoms and the lattice itself, and went on downhill wherever a vibration at Γ was unstable, alone or with a strain, whose stiffness was taken from the learned potential. So only distortions with this cell's period were tried. Force constants are by central differences: along all 93 directions in PBEsol, and along the soft and polar ones (15 in r²SCAN+rVV10 and 15 in the LDA) in the others, with PBEsol's between the rest. Optical permittivities and Born charges are by perturbation theory, which VASP doesn't have for meta-GGAs. So each permittivity that is labelled r²SCAN+rVV10 has that functional's structure and forces, but PBEsol's optical part and Born charges on that structure. For fields of 1 MV/cm, the atoms are relaxed at fixed strain under the field's forces on their zero-field Born charges, with the symmetry that the field leaves. Gaps are on a finer mesh through Γ. A hybrid's is for the r²SCAN+rVV10 structure, as PBEsol's gap there plus the hybrid's change from it on a coarse mesh. The dielectric-dependent hybrid is PBE0 with its share of exact exchange set to 1 over PBEsol's mean optical permittivity there.", "definitions": "Permittivities are relative and at fixed strain, for one domain with classical ions at 0 K, and have no part from moving walls, hopping defects or carriers. a, b and c are the conventional axes of the ideal rock-salt structure, as this cell deforms them. Where it shears them, values along a, b and c are along the three perpendicular directions that lie nearest to them. A mean is a third of the trace. A numerical range is for every force constant being 0.1 eV/Å² stiffer or softer, and a permittivity is given as over a value where a direction that carries a dipole is too flat to resolve. The permittivity between two fields is the change in electric displacement over the change in field, each applied to the relaxed cell. An axis's soft mode is the lowest transverse vibration that gives at least a tenth of the ions' permittivity along it, or else the one that gives most. Where several give about a tenth, a slight change in the forces can change which that is. A negative frequency is an imaginary one. A polar distortion is one that allows a polarisation which the ions on their ideal sites wouldn't, and may be only a dopant's off-centring. Shifts are from the nearest ideal sites, less the anions' mean shift. Their polarisation has no part from the electrons, and includes that of the atoms that move around a dopant or vacancy, which isn't ferroelectricity. Space groups hold within 0.012 Å, and coordinations are Hoppe's effective ones. A cell's framework is the bonds of the cations on Sr's sites, up to 1.3 times each one's mean length. The cell counts as its phase while it keeps most of the ideal framework's bonds, gains few others, and keeps roughly its shape, so it may be tilted, distorted, or rebuilt around a dopant.", "known_errors": ["Against measurements, where the first method is judged by marks that were set beforehand. In these checks alone, a cell with any polar distortion counts as having a 1/ε of 0, since none of the measured crystals is ferroelectric.", "1/ε of rock-salt oxides at room temperature, in r²SCAN+rVV10, PBEsol and the LDA: 4 values are off by a mean 20%, 32% and 29%, or with signs −18%, −32% and −27% (mark 20%). That passes.", "1/ε between undoped oxides or their axes, in r²SCAN+rVV10, PBEsol and the LDA: 20 changes are off by 23%, 24% and 26% of their mean size (mark 50%); the sign is right in 20, 20 and 20 of 20 (mark 80%). That passes. Scored again afterwards, with each polar cell's own permittivity: 20 changes are off by 24%, 26% and 26% of their mean size; the sign is right in 20, 19 and 20 of 20.", "The permittivity in a field has no check against measurements for such oxides.", "Undoped oxides' soft modes at room temperature, in r²SCAN+rVV10, PBEsol and the LDA: 11 values are off by a mean 17%, 27% and 15%, or with signs −14%, −27% and −9% (mark 15%). That misses.", "Undoped oxides' lattice constants at room temperature, in r²SCAN+rVV10, PBEsol and the LDA: 12 values are off by a mean 0.2%, 0.3% and 1.2%, or with signs −0.2%, −0.3% and −1.2% (mark 0.5%). That passes.", "Undoped oxides' optical permittivity, which for the first method is PBEsol's on its structure, in r²SCAN+rVV10, PBEsol and the LDA: 7 values are off by a mean 15%, 16% and 15%, or with signs 15%, 16% and 15% (mark 10%). That misses.", "Undoped oxides' gaps, mostly optical ones, in HSE06, the dielectric-dependent hybrid, r²SCAN+rVV10, PBEsol and the LDA: 18 values are off by a mean 8%, 6%, 29%, 42% and 40%, or with signs −2.6%, 3.0%, −29%, −42% and −40% (mark 10%); 11 changes are off by 38%, 20%, 38%, 48% and 43% of their mean size (mark 50%); the sign is right in 10, 11, 10, 9 and 10 of 11 (mark 80%). That passes.", "No superlattice has a check against measurements.", "A finer k-mesh moved a soft mode's force constant by up to 0.1 eV/Å² in rutile, anatase and SrTiO₃, which is about 3% of a permittivity of 100, and 30% of one of 1,000. Equivalent axes can differ by as much. Four cases were repeated whole on finer meshes, which moved their gaps by under 1%.", "In the first 63 repeats in Quantum ESPRESSO, with other potentials, PBEsol's 1/ε differed by a median 3%. Soft crystals differed more: KTaO₃'s permittivity was about 330 here and 2,500 there, and BaO's 109 and 75.", "The learned potential slightly favours polar forms. Of the first 135 cells that were searched again from another seed, two ended lower, by 1 and 4 meV per formula unit. "], "static_permittivity_normal_to_the_layers": {"r²SCAN+rVV10": 21.3, "PBEsol": 25.6, "LDA": 24.0}, "static_permittivity_along_a_b_c": {"r²SCAN+rVV10": [22.2, 22.2, 22.2], "PBEsol": [27.1, 27.1, 27.1], "LDA": [25.5, 25.5, 25.5]}, "mean_static_permittivity": {"r²SCAN+rVV10": 22.2, "PBEsol": 27.1, "LDA": 25.5}, "principal_static_permittivities": {"r²SCAN+rVV10": [21.3, 22.7, 22.7], "PBEsol": [25.6, 27.8, 27.8], "LDA": [24.0, 26.2, 26.2]}, "optical_permittivity_along_a_b_c": {"PBEsol on the r²SCAN+rVV10 structure": [4.01, 4.01, 4.01], "PBEsol": [4.01, 4.01, 4.01], "LDA": [4.02, 4.02, 4.02]}, "normal to the layers": {"static_permittivity's_numerical_range": {"r²SCAN+rVV10": [20.9, 21.8], "PBEsol": [25.0, 26.4], "LDA": [23.5, 24.6]}, "permittivity_between_fields_of_±1_MV_per_cm": {"r²SCAN+rVV10": 21.1, "PBEsol": 25.8, "LDA": 24.2}, "polarisation_gained_in_each_field_uC_per_cm2": {"r²SCAN+rVV10": [1.78, 1.78], "PBEsol": [2.2, 2.2], "LDA": [2.05, 2.05]}, "energy_stored_in_each_field_J_per_cm3": {"r²SCAN+rVV10": [0.88, 0.88], "PBEsol": [1.11, 1.11], "LDA": [1.03, 1.03]}}, "soft_mode_along_a_b_c_per_cm": {"r²SCAN+rVV10": [190, 190, 190], "PBEsol": [171, 171, 171], "LDA": [182, 182, 182]}, "its_share_of_the_ions'_permittivity": {"r²SCAN+rVV10": [0.58, 0.58, 0.58], "PBEsol": [0.58, 0.58, 0.58], "LDA": [0.57, 0.57, 0.57]}, "the_cell's_lowest_and_highest_optical_vibration_per_cm": {"PBEsol": [59, 434]}, "gap_eV": {"r²SCAN+rVV10": 3.17, "PBEsol": 2.72, "LDA": 2.6, "HSE06": 4.22, "dielectric-dependent hybrid": 4.94}, "dielectric-dependent_hybrid's_share_of_exact_exchange": 0.25, "space_group": {"r²SCAN+rVV10": "R-3m", "PBEsol": "R-3m", "LDA": "R-3m"}, "a_b_c_A": {"r²SCAN+rVV10": [5.236, 5.236, 5.236], "PBEsol": [5.217, 5.217, 5.217], "LDA": [5.161, 5.161, 5.161]}, "angles_deg": {"r²SCAN+rVV10": [89.8, 89.8, 89.8], "PBEsol": [89.8, 89.8, 89.8], "LDA": [89.8, 89.8, 89.8]}, "volume_per_formula_unit_A3": {"r²SCAN+rVV10": 35.89, "PBEsol": 35.49, "LDA": 34.37}, "mean_polar_shift_of_Sr_along_a_b_c_A": {"r²SCAN+rVV10": [0.0, 0.0, 0.0], "PBEsol": [0.0, 0.0, 0.0], "LDA": [0.0, 0.0, 0.0]}, "what_explains_them_in_r²SCAN+rVV10": {"by_element": {"Sr": {"mean_bond_A": 2.589, "shortest_bond_A": 2.588, "coordination": 6.0, "largest_shift_A": 0.1, "mean_PBEsol_born_charge_along_a_b_c_e": [2.47, 2.47, 2.47]}, "Ba": {"mean_bond_A": 2.709, "shortest_bond_A": 2.709, "coordination": 6.0, "largest_shift_A": 0.0, "mean_PBEsol_born_charge_along_a_b_c_e": [2.72, 2.72, 2.72]}, "O": {"largest_shift_A": 0.15, "mean_PBEsol_born_charge_along_a_b_c_e": [-2.54, -2.54, -2.54]}}, "framework's_bonds": {"ideal": 96, "lost": 0, "new": 0}, "valence_edge": {"over_the_mean_potential_at_the_oxygen_cores_eV": 120.95, "elements'_shares": {"O": 0.92, "Sr": 0.05}}, "conduction_edge": {"over_the_mean_potential_at_the_oxygen_cores_eV": 124.12, "elements'_shares": {"Sr": 0.54, "Ba": 0.38, "O": 0.08}}}, "changes": {"from": "rock-salt SrO, stress-free", "1000 over the mean static permittivity": {"r²SCAN+rVV10": -13.7, "PBEsol": -13.9, "LDA": -14.9, "methods_agree_on_the_sign": "yes"}, "the gap, in eV": {"r²SCAN+rVV10": -0.58, "PBEsol": -0.47, "LDA": -0.51, "HSE06": -0.59, "dielectric-dependent hybrid": -0.68, "methods_agree_on_the_sign": "yes"}}, "r²SCAN+rVV10_structure": {"cell_A": [[5.227, 0.0, -5.227], [5.227, -5.227, 0.0], [-10.492, -5.265, -5.265]], "fractional_positions": {"Sr": "0.2500 0.7500 0.7500; 0.7500 0.2500 0.7500; 0.2500 0.2500 0.7500; 0.0027 0.0027 0.5082; 0.0027 0.5027 0.5082; 0.5027 0.0027 0.5082; 0.7500 0.7500 0.7500; 0.5027 0.5027 0.5082; 0.9973 0.4973 0.9918; 0.4973 0.9973 0.9918; 0.9973 0.9973 0.9918; 0.4973 0.4973 0.9918", "Ba": "0.2500 0.2500 0.2500; 0.2500 0.7500 0.2500; 0.7500 0.2500 0.2500; 0.7500 0.7500 0.2500", "O": "0.1236 0.1236 0.8709; 0.6236 0.6236 0.8709; 0.1236 0.6236 0.8709; 0.6236 0.1236 0.8709; 0.1292 0.1292 0.3875; 0.3764 0.3764 0.6291; 0.8764 0.8764 0.6291; 0.3764 0.8764 0.6291; 0.8764 0.3764 0.6291; 0.3708 0.3708 0.1125; 0.6292 0.6292 0.3875; 0.6292 0.1292 0.3875; 0.1292 0.6292 0.3875; 0.8708 0.8708 0.1125; 0.8708 0.3708 0.1125; 0.3708 0.8708 0.1125"}}, "run_times": ["a search with the learned potential PET-MAD, 3 runs (16 to 32 atoms): 40 to 62 s each on 16 vCPUs (AMD EPYC, Intel Xeon).", "PBEsol relaxation in VASP, 2 runs (32 atoms): 297 to 971 s each on 32 vCPUs (Intel Xeon).", "PBEsol forces on displaced atoms in VASP (32 atoms): 2,151 s on 32 vCPUs (AMD EPYC).", "r²SCAN+rVV10 relaxation in VASP (32 atoms): 1,380 s on 32 vCPUs (AMD EPYC).", "PBEsol permittivity and Born charges by perturbation theory in VASP, 2 runs (32 atoms): 2,521 to 3,576 s each on 32 vCPUs (Intel Xeon).", "r²SCAN+rVV10 forces on displaced atoms in VASP, 2 runs (32 atoms): 1,291 to 1,614 s each on 32 vCPUs (AMD EPYC).", "r²SCAN+rVV10 relaxation under constant forces in VASP (32 atoms): 1,329 s on 32 vCPUs (AMD EPYC).", "r²SCAN+rVV10 levels on a fine mesh in VASP (32 atoms): 562 s on 32 vCPUs (AMD EPYC).", "PBEsol relaxation under constant forces in VASP (32 atoms): 378 s on 32 vCPUs (Intel Xeon).", "PBEsol levels on a fine mesh in VASP, 2 runs (32 atoms): 315 to 377 s each on 32 vCPUs (AMD EPYC).", "LDA relaxation in VASP (32 atoms): 972 s on 32 vCPUs (AMD EPYC).", "LDA forces on displaced atoms in VASP (32 atoms): 1,059 s on 32 vCPUs (AMD EPYC).", "LDA permittivity and Born charges by perturbation theory in VASP (32 atoms): 2,622 s on 32 vCPUs (AMD EPYC).", "LDA relaxation under constant forces in VASP (32 atoms): 337 s on 32 vCPUs (Intel Xeon).", "LDA levels on a fine mesh in VASP (32 atoms): 551 s on 32 vCPUs (AMD EPYC).", "HSE06 single point in VASP, 3 runs (16 to 32 atoms): 338 to 892 s each on 32 vCPUs (AMD EPYC).", "dielectric-dependent hybrid single point in VASP (32 atoms): 987 s on 32 vCPUs (AMD EPYC).", "PBEsol relaxation in VASP, 4 runs (16 atoms): 122 to 214 s each on 16 vCPUs (AMD EPYC).", "PBEsol forces on displaced atoms in VASP, 2 runs (16 atoms): 356 to 486 s each on 16 vCPUs (AMD EPYC).", "r²SCAN+rVV10 relaxation in VASP, 2 runs (16 atoms): 925 to 1,218 s each on 16 vCPUs (AMD EPYC).", "PBEsol permittivity and Born charges by perturbation theory in VASP, 2 runs (16 atoms): 752 to 1,070 s each on 16 vCPUs (AMD EPYC).", "r²SCAN+rVV10 forces on displaced atoms in VASP, 3 runs (16 atoms): 663 to 1,448 s each on 16 vCPUs (AMD EPYC).", "LDA relaxation in VASP, 2 runs (16 atoms): 287 to 299 s each on 16 vCPUs (AMD EPYC).", "LDA forces on displaced atoms in VASP, 2 runs (16 atoms): 158 to 439 s each on 16 vCPUs (AMD EPYC, Intel Xeon).", "PBEsol levels on a fine mesh in VASP, 2 runs (16 atoms): 141 to 188 s each on 16 vCPUs (AMD EPYC, Intel Xeon)."]}